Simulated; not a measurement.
{"material": "amorphous Ti₀.₈Si₀.₂O₂ on monolayer MoS₂", "family": "amorphous insulators on monolayer channels", "design": {"channel": "MoS2", "host": "Ti", "guest": "Si", "share": 0.2, "nitrogen": 0}, "what": "one periodic stack of amorphous Ti₀.₈Si₀.₂O₂ and monolayer MoS₂, with two interfaces", "formula": "Mo12Ti32H8O84S24Si8", "method": "A stack is periodic, with one perfect trigonal prismatic sheet of 12 formula units between the two faces of a film of the insulator. The film was melted and quenched alone by the learned potential PET-MAD, with every mass set to 25 u, and four hydrogens on each face, which extra anions balance (two H₂O in an oxide). Restraints kept it within 21 Å, the anions apart, and each hydrogen on an anion near its face. That potential, with D3's dispersion, laid the sheet on the film and set the stack's height. Then r²SCAN+rVV10 relaxed its atoms for up to about eight steps at Γ, and r²SCAN at one other k-point lined up the sheet and the film's middle by the potentials at their atoms. The insulator's edges are medians over 6 cells of the glass alone, which PET-MAD quenched and r²SCAN relaxed. They are from PBE0 with 1/ε∞ of exact exchange, in one snapshot of PET-MAD's zero-point and 300 K vibrations. The sheet is cut from the 2H crystal, as r²SCAN+rVV10 relaxes that. Its edges are the free sheet's in HSE06, each moved as spin–orbit coupling moves r²SCAN's. The code is our DFT code, but for the crystal, the spin–orbit shifts and the glass's ε∞, which are VASP's.", "check_against_measurements": {"summary": "This method failed its check, against 20 barriers for holes by photoemission on MoS₂ and WS₂ of one or more layers. A change of insulator was 1.31 eV off (root mean square), where 0.5 was allowed and predicting no change gives 1.28. The values were 1.0 eV off, and the worst, one each of TiO₂ and ZnO, 2.5 eV. Three changes of channel on silica were 0.95 eV off, against 0.57. Six conduction edges by internal photoemission were from 0.4 eV too low to 1.4 eV too high. These figures are from before hydrogen was tethered to the anions in the melt. The channel's gap, which the barrier for electrons subtracts, is unchecked, as are the density, the permittivity and the bonds.", "properties": {}}, "caveats": ["The barriers rest on the dipoles of the film's faces, which the potential and the assumed amount of hydrogen set, and the standard errors leave that out. The potential feels no long-range field, and nothing keeps a film unpolarised. So a stack's barriers are for the film's middle, between faces whose own can differ by 2 eV. An insulator that is grown on a sheet may meet it quite differently, and its screening of the sheet's gap isn't included.", "A stack has a gap if r²SCAN gives it over 0.3 eV at its one k-point. The others are averaged in, and the mean is unsound if they are the majority.", "By our own rule, a cell is partly crystallised if its cations' strongest Bragg peak is over half a perfect crystal's. Glassy ones have 0.15 to 0.4 of it, and some lie between.", "The hybrid's gaps of these glasses can miss those of real films by about 2 eV either way. Silica's is 9.9 eV against a measured 8.9 (Afanas'ev and Stesmans, 2000).", "The quick quench leaves defects in some films, such as molecules of water, or silicon with under four anions."], "against_photoemission": "This very pair wasn't compared. In the check's TiO₂ on monolayer MoS₂, the barrier for holes is within 0.1 eV of one group's measured value. In the check's TiO₂ on multilayer MoS₂, the barrier for holes is 2.49 eV above one group's measured value. Those two groups' measurements conflict by about 2.5 eV, once the calculated change with thickness is allowed for. This design may miss by another amount.", "this_stack": {"electron_barrier_ev": 0.712, "hole_barrier_ev": 2.457, "r2scan_gap_at_one_k_point_ev": 1.679}, "mean_of_all_stacks": {"electron_barrier_ev": 0.691, "hole_barrier_ev": 2.478, "percent_with_a_gap": 100.0}, "partly_crystallised": false, "strongest_bragg_peak_of_the_cations": 0.2, "closest_pair_across_without_hydrogen": {"atoms": "S–O", "angstrom": 3.07}, "hydrogens_on_no_anion": 0, "oxygens_with_two_or_more_hydrogens": 1, "silicons_with_under_four_anions": 0, "quench_ps": 14.4, "structure_from_learned_potential": {"lattice_angstrom": [[11.0, 0.0, 0.0], [-5.5, 9.526, 0.0], [0.0, 0.0, 25.925]], "sites_fractional": [["Mo", 0.1525, 0.6797, 0.0622], ["S", 0.8203, 0.3457, 0.0019], ["S", 0.8185, 0.3451, 0.1218], ["Mo", 0.3179, 0.0113, 0.0611], ["S", 0.9862, 0.6802, 0.0023], ["S", 0.9854, 0.679, 0.1222], ["Mo", 0.1528, 0.1785, 0.0619], ["S", 0.8195, 0.8453, 0.0022], ["S", 0.819, 0.8449, 0.1221], ["Mo", 0.3197, 0.5117, 0.0618], ["S", 0.9855, 0.1779, 0.0026], ["S", 0.9867, 0.1786, 0.1222], ["Mo", 0.4861, 0.8455, 0.0618], ["S", 0.1516, 0.5125, 0.003], ["S", 0.1531, 0.5124, 0.1219], ["Mo", 0.4856, 0.3467, 0.0606], ["S", 0.1512, 0.0116, 0.0017], ["S", 0.1531, 0.0126, 0.1217], ["Mo", 0.6532, 0.6786, 0.0619], ["S", 0.3179, 0.3453, 0.0013], ["S", 0.32, 0.3455, 0.1213], ["Mo", 0.8193, 0.0113, 0.0623], ["S", 0.4866, 0.6789, 0.0022], ["S", 0.4863, 0.6789, 0.1217], ["Mo", 0.653, 0.1786, 0.0614], ["S", 0.319, 0.8444, 0.0017], ["S", 0.3198, 0.8468, 0.1218], ["Mo", 0.8192, 0.5122, 0.0618], ["S", 0.486, 0.1784, 0.0012], ["S", 0.4849, 0.1805, 0.1195], ["Mo", 0.9857, 0.8456, 0.0622], ["S", 0.6539, 0.5134, 0.0014], ["S", 0.6516, 0.5113, 0.1213], ["Mo", 0.9855, 0.3445, 0.0623], ["S", 0.6534, 0.0119, 0.0021], ["S", 0.6522, 0.0125, 0.122], ["Si", 0.4594, 0.1031, 0.2844], ["O", 0.8857, 0.5728, 0.4277], ["O", 0.0303, 0.054, 0.8129], ["O", 0.421, 0.724, 0.8066], ["Si", 0.4567, 0.7312, 0.8678], ["O", 0.8616, 0.7828, 0.6026], ["Ti", 0.1226, 0.5233, 0.8768], ["O", 0.0698, 0.4854, 0.4591], ["O", 0.0484, 0.6963, 0.5465], ["Ti", 0.1321, 0.557, 0.6574], ["O", 0.8111, 0.9417, 0.5109], ["Ti", 0.6729, 0.7496, 0.5868], ["O", 0.1952, 0.2399, 0.5841], ["O", 0.5052, 0.556, 0.3421], ["O", 0.9756, 0.4566, 0.7074], ["Ti", 0.4121, 0.3117, 0.7716], ["O", 0.0175, 0.6077, 0.8853], ["O", 0.9223, 0.444, 0.6079], ["O", 0.8546, 0.6023, 0.8089], ["O", 0.1613, 0.1638, 0.2617], ["Si", 0.5304, 0.9714, 0.3716], ["Ti", 0.3203, 0.1993, 0.4505], ["O", 0.1326, 0.7981, 0.8138], ["O", 0.3652, 0.9091, 0.3878], ["O", 0.3162, 0.4934, 0.5358], ["O", 0.1836, 0.048, 0.4188], ["O", 0.1861, 0.6437, 0.3275], ["O", 0.6482, 0.5996, 0.4379], ["O", 0.1513, 0.8047, 0.458], ["Ti", 0.6624, 0.0395, 0.6519], ["Si", 0.1831, 0.3754, 0.5677], ["Ti", 0.7053, 0.8447, 0.7231], ["O", 0.2462, 0.5782, 0.7117], ["O", 0.2382, 0.725, 0.6279], ["O", 0.6385, 0.227, 0.5558], ["O", 0.0508, 0.9096, 0.7336], ["O", 0.5216, 0.9666, 0.505], ["O", 0.5344, 0.6496, 0.7232], ["O", 0.0397, 0.323, 0.534], ["O", 0.3345, 0.4191, 0.7892], ["O", 0.1815, 0.1916, 0.701], ["O", 0.1225, 0.4947, 0.8085], ["O", 0.4089, 0.2015, 0.6216], ["Ti", 0.7837, 0.0372, 0.4575], ["O", 0.823, 0.0117, 0.8913], ["Ti", 0.892, 0.6191, 0.5799], ["O", 0.2915, 0.9103, 0.7086], ["O", 0.9356, 0.8046, 0.8735], ["Ti", 0.9547, 0.8194, 0.6674], ["O", 0.4118, 0.6273, 0.4428], ["Ti", 0.0247, 0.0841, 0.7401], ["O", 0.6386, 0.0607, 0.4177], ["O", 0.318, 0.122, 0.7822], ["O", 0.3073, 0.7176, 0.5136], ["Si", 0.0856, 0.8797, 0.421], ["O", 0.5319, 0.8293, 0.3549], ["O", 0.9671, 0.2138, 0.755], ["O", 0.7345, 0.4748, 0.7225], ["O", 0.8063, 0.3476, 0.7947], ["Ti", 0.7717, 0.78, 0.476], ["Ti", 0.5093, 0.392, 0.3405], ["O", 0.1719, 0.3886, 0.3859], ["O", 0.9373, 0.8398, 0.4457], ["O", 0.7094, 0.2281, 0.6753], ["O", 0.5395, 0.123, 0.2301], ["O", 0.5261, 0.3787, 0.5182], ["Ti", 0.3031, 0.9084, 0.6355], ["Ti", 0.6078, 0.5457, 0.6837], ["O", 0.669, 0.3223, 0.441], ["Ti", 0.3657, 0.5842, 0.7599], ["O", 0.7881, 0.1872, 0.4949], ["Ti", 0.8067, 0.4072, 0.6694], ["O", 0.3058, 0.6279, 0.896], ["Ti", 0.5428, 0.6902, 0.3926], ["O", 0.4914, 0.9866, 0.6305], ["O", 0.3088, 0.9553, 0.2867], ["O", 0.1682, 0.4409, 0.6215], ["O", 0.4344, 0.2371, 0.2947], ["O", 0.7589, 0.8603, 0.7894], ["O", 0.971, 0.6672, 0.6529], ["O", 0.5828, 0.3858, 0.8049], ["O", 0.0768, 0.8234, 0.3624], ["O", 0.1414, 0.9661, 0.6369], ["O", 0.1148, 0.3768, 0.2764], ["Si", 0.9871, 0.706, 0.8455], ["O", 0.2187, 0.2751, 0.4748], ["Ti", 0.8583, 0.2834, 0.5596], ["O", 0.5617, 0.7207, 0.5269], ["Ti", 0.2308, 0.8228, 0.338], ["Ti", 0.5544, 0.3178, 0.5814], ["Ti", 0.797, 0.4155, 0.3877], ["O", 0.8422, 0.4753, 0.5197], ["O", 0.0317, 0.3402, 0.8997], ["O", 0.5613, 0.0879, 0.3268], ["Ti", 0.8797, 0.9233, 0.8444], ["O", 0.7007, 0.8509, 0.424], ["Ti", 0.9707, 0.371, 0.7688], ["O", 0.6937, 0.4563, 0.623], ["Ti", 0.5954, 0.143, 0.4858], ["Si", 0.4001, 0.6424, 0.5059], ["O", 0.5607, 0.5865, 0.6212], ["Ti", 0.103, 0.4512, 0.3352], ["Ti", 0.0157, 0.6007, 0.481], ["O", 0.5695, 0.6759, 0.8746], ["O", 0.4032, 0.101, 0.4793], ["O", 0.6655, 0.8685, 0.6295], ["O", 0.6915, 0.4418, 0.3407], ["Ti", 0.2291, 0.1562, 0.6374], ["O", 0.6423, 0.9671, 0.7169], ["Ti", 0.0948, 0.3232, 0.4488], ["O", 0.89, 0.9786, 0.6934], ["O", 0.4661, 0.3765, 0.7066], ["O", 0.2887, 0.941, 0.5633], ["O", 0.9508, 0.1516, 0.4295], ["Si", 0.7427, 0.452, 0.7849], ["O", 0.4307, 0.3111, 0.4003], ["O", 0.5219, 0.8877, 0.8912], ["O", 0.7738, 0.7167, 0.6979], ["Ti", 0.3238, 0.8925, 0.5051], ["O", 0.763, 0.6465, 0.5269], ["O", 0.8149, 0.1488, 0.6023], ["O", 0.9185, 0.3786, 0.3554], ["Ti", 0.2114, 0.9361, 0.7637], ["Ti", 0.686, 0.4864, 0.4795], ["H", 0.516, 0.1643, 0.2018], ["H", 0.0998, 0.0818, 0.2814], ["H", 0.2554, 0.1863, 0.2722], ["H", 0.1297, 0.2967, 0.2695], ["H", 0.5598, 0.6179, 0.9037], ["H", 0.8628, 0.1125, 0.8922], ["H", 0.6241, 0.94, 0.892], ["H", 0.0853, 0.2927, 0.9012]]}, "structure_after_r2scan": {"lattice_angstrom": [[11.0, 0.0, 0.0], [-5.5, 9.526, 0.0], [0.0, 0.0, 25.925]], "sites_fractional": [["Mo", 0.1354, 0.7005, 0.0642], ["S", 0.8027, 0.3666, 0.0036], ["S", 0.8017, 0.3664, 0.1244], ["Mo", 0.3013, 0.0326, 0.0637], ["S", 0.9686, 0.7005, 0.004], ["S", 0.9684, 0.6995, 0.1245], ["Mo", 0.1354, 0.1998, 0.0644], ["S", 0.8017, 0.8662, 0.0042], ["S", 0.802, 0.8662, 0.1249], ["Mo", 0.3017, 0.5333, 0.0641], ["S", 0.9679, 0.1986, 0.0048], ["S", 0.9689, 0.1998, 0.1248], ["Mo", 0.4688, 0.8671, 0.064], ["S", 0.1344, 0.5336, 0.0042], ["S", 0.1353, 0.5336, 0.1244], ["Mo", 0.4683, 0.3674, 0.0636], ["S", 0.1343, 0.0329, 0.0038], ["S", 0.1357, 0.0329, 0.1244], ["Mo", 0.6355, 0.7, 0.0645], ["S", 0.3009, 0.3666, 0.0036], ["S", 0.3023, 0.367, 0.1244], ["Mo", 0.8018, 0.0327, 0.0646], ["S", 0.4694, 0.7002, 0.0044], ["S", 0.4683, 0.7002, 0.1244], ["Mo", 0.636, 0.2001, 0.0639], ["S", 0.3019, 0.8663, 0.0035], ["S", 0.3022, 0.8672, 0.1243], ["Mo", 0.8021, 0.5331, 0.064], ["S", 0.4687, 0.1999, 0.0036], ["S", 0.4679, 0.2005, 0.1232], ["Mo", 0.9684, 0.8664, 0.0644], ["S", 0.6357, 0.5342, 0.0036], ["S", 0.635, 0.5326, 0.1243], ["Mo", 0.9684, 0.3664, 0.0644], ["S", 0.6363, 0.0336, 0.0039], ["S", 0.6352, 0.0332, 0.1243], ["Si", 0.4664, 0.0934, 0.285], ["O", 0.889, 0.5638, 0.4291], ["O", 0.0418, 0.0578, 0.8124], ["O", 0.4309, 0.7223, 0.8066], ["Si", 0.4613, 0.7333, 0.8685], ["O", 0.8659, 0.776, 0.6009], ["Ti", 0.1255, 0.5279, 0.8778], ["O", 0.0685, 0.4689, 0.4582], ["O", 0.0538, 0.6888, 0.546], ["Ti", 0.1389, 0.5569, 0.6559], ["O", 0.8115, 0.9192, 0.5106], ["Ti", 0.681, 0.7522, 0.5812], ["O", 0.209, 0.2422, 0.5843], ["O", 0.5115, 0.5458, 0.3403], ["O", 0.9825, 0.4554, 0.7063], ["Ti", 0.4191, 0.3142, 0.7697], ["O", 0.0181, 0.6103, 0.8852], ["O", 0.9285, 0.4416, 0.6083], ["O", 0.8579, 0.6095, 0.8083], ["O", 0.1621, 0.1414, 0.2606], ["Si", 0.5353, 0.9596, 0.3712], ["Ti", 0.3172, 0.177, 0.4449], ["O", 0.1349, 0.8015, 0.8134], ["O", 0.3679, 0.8891, 0.3859], ["O", 0.3087, 0.474, 0.525], ["O", 0.1948, 0.0307, 0.4067], ["O", 0.2025, 0.6238, 0.3241], ["O", 0.6505, 0.587, 0.4373], ["O", 0.152, 0.7948, 0.4567], ["Ti", 0.668, 0.0343, 0.6512], ["Si", 0.1884, 0.3703, 0.5651], ["Ti", 0.7127, 0.8417, 0.7266], ["O", 0.2508, 0.5722, 0.7105], ["O", 0.2438, 0.7287, 0.6299], ["O", 0.6416, 0.2165, 0.5564], ["O", 0.0537, 0.9112, 0.7322], ["O", 0.5167, 0.952, 0.5066], ["O", 0.5424, 0.6474, 0.7236], ["O", 0.0408, 0.3087, 0.5333], ["O", 0.3375, 0.4174, 0.7878], ["O", 0.1833, 0.1929, 0.7005], ["O", 0.1307, 0.502, 0.8088], ["O", 0.4111, 0.1847, 0.6247], ["Ti", 0.7844, 0.022, 0.4588], ["O", 0.8337, 0.0233, 0.8915], ["Ti", 0.8968, 0.6125, 0.5794], ["O", 0.2969, 0.9159, 0.7081], ["O", 0.9417, 0.8105, 0.8744], ["Ti", 0.959, 0.8164, 0.6655], ["O", 0.4138, 0.625, 0.4384], ["Ti", 0.0264, 0.0846, 0.74], ["O", 0.6384, 0.0443, 0.4194], ["O", 0.3218, 0.1256, 0.7805], ["O", 0.3005, 0.7025, 0.5119], ["Si", 0.0926, 0.8635, 0.4144], ["O", 0.5435, 0.823, 0.3518], ["O", 0.9714, 0.2155, 0.7565], ["O", 0.7429, 0.4771, 0.7214], ["O", 0.8174, 0.3567, 0.7944], ["Ti", 0.784, 0.7675, 0.4703], ["Ti", 0.515, 0.3818, 0.3407], ["O", 0.1774, 0.3722, 0.3871], ["O", 0.9455, 0.837, 0.4364], ["O", 0.7111, 0.2227, 0.6764], ["O", 0.5507, 0.1247, 0.2313], ["O", 0.5347, 0.3735, 0.5219], ["Ti", 0.3106, 0.914, 0.6356], ["Ti", 0.6147, 0.5473, 0.682], ["O", 0.6764, 0.3111, 0.4424], ["Ti", 0.3719, 0.5831, 0.7595], ["O", 0.7852, 0.1669, 0.4974], ["Ti", 0.8112, 0.4016, 0.6697], ["O", 0.3078, 0.6348, 0.8956], ["Ti", 0.5481, 0.6814, 0.39], ["O", 0.498, 0.9847, 0.629], ["O", 0.3205, 0.9409, 0.2851], ["O", 0.1831, 0.4517, 0.6158], ["O", 0.4339, 0.2215, 0.2979], ["O", 0.7675, 0.8653, 0.7922], ["O", 0.9757, 0.6645, 0.6521], ["O", 0.5892, 0.3897, 0.8031], ["O", 0.0817, 0.7917, 0.3585], ["O", 0.1427, 0.9648, 0.636], ["O", 0.1106, 0.3487, 0.2775], ["Si", 0.99, 0.7101, 0.8458], ["O", 0.2106, 0.2392, 0.4738], ["Ti", 0.8631, 0.2794, 0.5594], ["O", 0.5546, 0.7059, 0.5252], ["Ti", 0.2405, 0.8015, 0.3339], ["Ti", 0.5569, 0.3048, 0.5837], ["Ti", 0.8046, 0.4061, 0.3888], ["O", 0.8475, 0.4633, 0.5203], ["O", 0.0389, 0.3435, 0.8992], ["O", 0.5684, 0.0808, 0.3282], ["Ti", 0.8923, 0.934, 0.8463], ["O", 0.7043, 0.8396, 0.423], ["Ti", 0.9809, 0.3767, 0.7692], ["O", 0.6973, 0.4496, 0.6222], ["Ti", 0.5956, 0.129, 0.487], ["Si", 0.3975, 0.6322, 0.5016], ["O", 0.5729, 0.592, 0.6199], ["Ti", 0.1086, 0.4322, 0.3352], ["Ti", 0.021, 0.5887, 0.4813], ["O", 0.5689, 0.673, 0.8774], ["O", 0.4039, 0.0887, 0.4774], ["O", 0.6749, 0.8763, 0.6204], ["O", 0.6967, 0.4298, 0.3423], ["Ti", 0.2345, 0.1546, 0.6385], ["O", 0.6378, 0.9525, 0.7145], ["Ti", 0.0988, 0.3076, 0.4499], ["O", 0.8884, 0.9801, 0.6939], ["O", 0.4716, 0.3752, 0.7038], ["O", 0.2878, 0.9351, 0.5629], ["O", 0.9491, 0.1401, 0.4302], ["Si", 0.7504, 0.4581, 0.7841], ["O", 0.4413, 0.3088, 0.4023], ["O", 0.5262, 0.8914, 0.8901], ["O", 0.7809, 0.719, 0.6981], ["Ti", 0.3207, 0.8807, 0.5055], ["O", 0.7748, 0.6407, 0.5236], ["O", 0.8281, 0.1537, 0.6047], ["O", 0.9264, 0.3698, 0.3564], ["Ti", 0.2138, 0.9392, 0.7632], ["Ti", 0.6879, 0.4737, 0.4801], ["H", 0.5228, 0.1626, 0.2031], ["H", 0.0975, 0.051, 0.275], ["H", 0.2537, 0.1636, 0.274], ["H", 0.1243, 0.2678, 0.2701], ["H", 0.5784, 0.6432, 0.9113], ["H", 0.8773, 0.1246, 0.8943], ["H", 0.6281, 0.9471, 0.8914], ["H", 0.0968, 0.301, 0.9035]]}, "definitions": "The barrier for holes is the channel's valence edge less the insulator's, and that for electrons is the insulator's conduction edge less the channel's. By our own rule, the glass's valence edge passes over one filled level for every 20 anions, which in oxides usually puts it 0.2 to 0.7 eV under the highest, and with nitrogen can put it further. Its conduction edge passes over up to as many empty levels that are spread over fewer than ten atoms.", "run_times": ["r²SCAN and HSE06 on the channel in our DFT code, 2 runs (3 to 12 atoms): 8 to 30 s each on 16 vCPUs (AMD EPYC, Intel Xeon).", "melt, quench and vibrations of the glass with PET-MAD, 6 runs (105 atoms): 2,420 to 3,205 s each on 4 vCPUs (AMD EPYC).", "r²SCAN relaxation of the glass in our DFT code, 6 runs (105 atoms): 201 to 1,240 s each on 16 vCPUs (AMD EPYC, Intel Xeon).", "levels of the glass in our DFT code, once with HSE06 and twice with dielectric-dependent PBE0, 6 runs (105 atoms): 332 to 901 s each on 16 vCPUs (AMD EPYC, Intel Xeon).", "melt and quench of the film with PET-MAD, 16 runs (132 atoms): 990 to 1,675 s each on 4 vCPUs (AMD EPYC, Intel Xeon).", "relaxation of the sheet on the film with PET-MAD and D3, 16 runs (168 atoms): 290 to 605 s each on 4 vCPUs (AMD EPYC, Intel Xeon).", "r²SCAN+rVV10 relaxation of the stack in our DFT code, 16 runs (168 atoms): 79 to 251 s each on 16 vCPUs (AMD EPYC, Intel Xeon)."]}